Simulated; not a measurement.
{"series": "Core levels of α-cristobalite SiO₂(101)", "what_changes": "how the surface is ended", "about": "These values are gathered from the members' own records, and the series may have further members that aren't given here. A pair of members is compared in the methods that have both. The methods disagree on it if two put it in opposite orders, each by more than any stated margin, and it's otherwise too close to tell if one is within that margin. Signs are counted likewise. A percentage is null where the mean size is within the margin. Agreement between methods doesn't show that they're right.", "quantities": [{"quantity": "C 1s binding energy from the clean face's vacuum level, in eV", "methods_and_checks": ["Plane-wave PAW DFT in VASP 6.6.1, as the difference of total energies with and without a core hole, corrected on a surface for the hole's periodic images. Each functional takes the same structure, which r²SCAN+rVV10 in our DFT code relaxed, mostly from a learned potential's proposal. Each element's binding energies are tied to one measured line, so the functionals' agreement on their size shows little, and it's their changes between members that test them. The runs have a frozen core, and on our test molecules r²SCAN's 2p shifts of Al, Si, P and S were on average 6 to 7% larger than all-electron PySCF's, by up to 0.6 eV, and some metals' were off by as large a share or more. A small shift whose initial- and final-state parts nearly cancel can be off by a larger one. A member with unlike atoms of an element gives the sort that its note names. Unless the quantity names an element, that atom can be of another element from one member to the next, as the one that binds comes first. Outside metals each face has its own zero, its vacuum level, so a change of binding energy between faces includes that of their potentials, and spectra wouldn't show it as it stands. Members can differ in their site and coverage, and their own records have the known errors."], "members": [{"member": "α-cristobalite SiO₂(101) with 4.9 Si–CH₃ per nm²", "note": "1s of C bonded to 3 H and Si; only the highest 4 of the 8 such atoms; its sort is unchecked against measurements", "r²SCAN": 289.29, "HSE06": 289.31, "PBEsol": 289.31}, {"member": "α-cristobalite SiO₂(101) with 4.9 OCH₃ per nm²", "note": "1s of C bonded to 3 H and O; its sort is unchecked against measurements", "r²SCAN": 291.12, "HSE06": 291.14, "PBEsol": 291.05}, {"member": "α-cristobalite SiO₂(101) with 2.4 OSiMe₃ and 2.4 OH per nm²", "note": "1s of C bonded to 3 H and Si; only the highest 4 of the 12 such atoms; its sort is unchecked against measurements", "r²SCAN": 289.0, "HSE06": 289.02, "PBEsol": 289.03}], "agreement": {"margin": 0.1, "all methods": {"on_each_member's_sign": {"agree": 3, "disagree": 0}, "on_each_pair's_order": {"agree": 3, "disagree": 0}}, "HSE06 against r²SCAN": {"on_each_member's_sign": {"agree": 3, "disagree": 0}, "on_each_pair's_order": {"agree": 3, "disagree": 0}, "mean_difference": 0.02, "mean_absolute_difference_as_percent_of_the_mean_size": 0.0, "mean_absolute_difference_in_changes_between_members_as_percent_of_their_mean_size": 0.0}, "PBEsol against r²SCAN": {"on_each_member's_sign": {"agree": 3, "disagree": 0}, "on_each_pair's_order": {"agree": 3, "disagree": 0}, "mean_difference": -0.00667, "mean_absolute_difference_as_percent_of_the_mean_size": 0.0, "mean_absolute_difference_in_changes_between_members_as_percent_of_their_mean_size": 4.7}}}, {"quantity": "shift from the substrate's own line, of a top atom of the substrate's cation, metal or semiconductor, in eV", "methods_and_checks": ["Plane-wave PAW DFT in VASP 6.6.1, as the difference of total energies with and without a core hole, corrected on a surface for the hole's periodic images. Each functional takes the same structure, which r²SCAN+rVV10 in our DFT code relaxed, mostly from a learned potential's proposal. Each element's binding energies are tied to one measured line, so the functionals' agreement on their size shows little, and it's their changes between members that test them. The runs have a frozen core, and on our test molecules r²SCAN's 2p shifts of Al, Si, P and S were on average 6 to 7% larger than all-electron PySCF's, by up to 0.6 eV, and some metals' were off by as large a share or more. A small shift whose initial- and final-state parts nearly cancel can be off by a larger one. A member with unlike atoms of an element gives the sort that its note names. Unless the quantity names an element, that atom can be of another element from one member to the next, as the one that binds comes first. Outside metals each face has its own zero, its vacuum level, so a change of binding energy between faces includes that of their potentials, and spectra wouldn't show it as it stands. Members can differ in their site and coverage, and their own records have the known errors."], "members": [{"member": "α-cristobalite SiO₂(101) with 4.9 Si–CH₃ per nm²", "note": "2p3/2 of Si bonded to 3 O and C; only the highest 4 of the 8 such atoms; its sort is unchecked against measurements", "r²SCAN": -0.41, "HSE06": -0.4, "PBEsol": -0.34}, {"member": "α-cristobalite SiO₂(101) with 4.9 Cl per nm²", "note": "2p3/2 of Si bonded to 3 O and Cl; only the highest 4 of the 8 such atoms; its sort is unchecked against measurements", "r²SCAN": 0.15, "HSE06": 0.16, "PBEsol": 0.15}, {"member": "α-cristobalite SiO₂(101) with 4.9 F per nm²", "note": "2p3/2 of Si bonded to F and 3 O; only the highest 4 of the 8 such atoms; its sort is unchecked against measurements", "r²SCAN": 0.24, "HSE06": 0.24, "PBEsol": 0.23}, {"member": "α-cristobalite SiO₂(101) with 4.9 Si–H per nm²", "note": "2p3/2 of Si bonded to H and 3 O; only the highest 4 of the 8 such atoms; its sort is unchecked against measurements", "r²SCAN": -0.37, "HSE06": -0.36, "PBEsol": -0.32}, {"member": "α-cristobalite SiO₂(101) with 4.9 NH₂ per nm²", "note": "2p3/2 of Si bonded to 3 O and N; only the highest 4 of the 8 such atoms; its sort is unchecked against measurements", "r²SCAN": -0.19, "HSE06": -0.19, "PBEsol": -0.16}, {"member": "α-cristobalite SiO₂(101) with 4.9 OCH₃ per nm²", "note": "2p3/2 of Si bonded to 4 O; only the highest 4 of the 12 such atoms; its sort is unchecked against measurements", "r²SCAN": -0.18, "HSE06": -0.17, "PBEsol": -0.16}, {"member": "α-cristobalite SiO₂(101) with 4.9 single silanols per nm²", "note": "2p3/2 of Si bonded to 4 O; only the highest 4 of the 16 such atoms; its sort is unchecked against measurements", "r²SCAN": 0.1, "HSE06": 0.1, "PBEsol": 0.11}, {"member": "α-cristobalite SiO₂(101) with 2.4 OSiMe₃ and 2.4 OH per nm²", "note": "2p3/2 of Si bonded to O and 3 C; its sort is unchecked against measurements", "r²SCAN": -2.14, "HSE06": -2.15, "PBEsol": -1.95}], "agreement": {"margin": 0.1, "all methods": {"on_each_member's_sign": {"agree": 7, "disagree": 0, "too_close_to_tell": 1}, "on_each_pair's_order": {"agree": 24, "disagree": 0, "too_close_to_tell": 4}}, "HSE06 against r²SCAN": {"on_each_member's_sign": {"agree": 7, "disagree": 0, "too_close_to_tell": 1}, "on_each_pair's_order": {"agree": 24, "disagree": 0, "too_close_to_tell": 4}, "mean_difference": 0.00375, "mean_absolute_difference_as_percent_of_the_mean_size": 1.3, "mean_absolute_difference_in_changes_between_members_as_percent_of_their_mean_size": 1.1}, "PBEsol against r²SCAN": {"on_each_member's_sign": {"agree": 7, "disagree": 0, "too_close_to_tell": 1}, "on_each_pair's_order": {"agree": 24, "disagree": 0, "too_close_to_tell": 4}, "mean_difference": 0.045, "mean_absolute_difference_as_percent_of_the_mean_size": 10.1, "mean_absolute_difference_in_changes_between_members_as_percent_of_their_mean_size": 9.0}}}, {"quantity": "shift from the substrate's own line, of a top atom of the substrate's anion, in eV", "methods_and_checks": ["Plane-wave PAW DFT in VASP 6.6.1, as the difference of total energies with and without a core hole, corrected on a surface for the hole's periodic images. Each functional takes the same structure, which r²SCAN+rVV10 in our DFT code relaxed, mostly from a learned potential's proposal. Each element's binding energies are tied to one measured line, so the functionals' agreement on their size shows little, and it's their changes between members that test them. The runs have a frozen core, and on our test molecules r²SCAN's 2p shifts of Al, Si, P and S were on average 6 to 7% larger than all-electron PySCF's, by up to 0.6 eV, and some metals' were off by as large a share or more. A small shift whose initial- and final-state parts nearly cancel can be off by a larger one. A member with unlike atoms of an element gives the sort that its note names. Unless the quantity names an element, that atom can be of another element from one member to the next, as the one that binds comes first. Outside metals each face has its own zero, its vacuum level, so a change of binding energy between faces includes that of their potentials, and spectra wouldn't show it as it stands. Members can differ in their site and coverage, and their own records have the known errors."], "members": [{"member": "α-cristobalite SiO₂(101) with 4.9 Si–CH₃ per nm²", "note": "1s of O bonded to 2 Si; only the highest 4 of the 20 such atoms; its sort is unchecked against measurements", "r²SCAN": 0.11, "HSE06": 0.12, "PBEsol": 0.12}, {"member": "α-cristobalite SiO₂(101) with 4.9 Cl per nm²", "note": "1s of O bonded to 2 Si; only the highest 4 of the 20 such atoms; its sort is unchecked against measurements", "r²SCAN": 0.04, "HSE06": 0.05, "PBEsol": 0.06}, {"member": "α-cristobalite SiO₂(101) with 4.9 F per nm²", "note": "1s of O bonded to 2 Si; only the highest 4 of the 20 such atoms; its sort is unchecked against measurements", "r²SCAN": 0.27, "HSE06": 0.27, "PBEsol": 0.28}, {"member": "α-cristobalite SiO₂(101) with 4.9 Si–H per nm²", "note": "1s of O bonded to 2 Si; only the highest 4 of the 24 such atoms; its sort is unchecked against measurements", "r²SCAN": 0.08, "HSE06": 0.1, "PBEsol": 0.11}, {"member": "α-cristobalite SiO₂(101) with 4.9 NH₂ per nm²", "note": "1s of O bonded to 2 Si; only the highest 4 of the 24 such atoms; its sort is unchecked against measurements", "r²SCAN": 0.2, "HSE06": 0.2, "PBEsol": 0.21}, {"member": "α-cristobalite SiO₂(101) with 4.9 OCH₃ per nm²", "note": "1s of O bonded to C and Si; only the highest 4 of the 8 such atoms; its sort is unchecked against measurements", "r²SCAN": 0.2, "HSE06": 0.23, "PBEsol": 0.27}, {"member": "α-cristobalite SiO₂(101) with 4.9 single silanols per nm²", "note": "1s of O bonded to H and Si; its sort is unchecked against measurements", "r²SCAN": 0.54, "HSE06": 0.55, "PBEsol": 0.52}, {"member": "α-cristobalite SiO₂(101) with 2.4 OSiMe₃ and 2.4 OH per nm²", "note": "1s of O bonded to H and Si; its sort is unchecked against measurements", "r²SCAN": 0.49, "HSE06": 0.5, "PBEsol": 0.46}], "agreement": {"margin": 0.1, "all methods": {"on_each_member's_sign": {"agree": 6, "disagree": 0, "too_close_to_tell": 2}, "on_each_pair's_order": {"agree": 18, "disagree": 0, "too_close_to_tell": 10}}, "HSE06 against r²SCAN": {"on_each_member's_sign": {"agree": 6, "disagree": 0, "too_close_to_tell": 2}, "on_each_pair's_order": {"agree": 18, "disagree": 0, "too_close_to_tell": 10}, "mean_difference": 0.0113, "mean_absolute_difference_as_percent_of_the_mean_size": 4.7, "mean_absolute_difference_in_changes_between_members_as_percent_of_their_mean_size": 5.1}, "PBEsol against r²SCAN": {"on_each_member's_sign": {"agree": 6, "disagree": 0, "too_close_to_tell": 2}, "on_each_pair's_order": {"agree": 18, "disagree": 0, "too_close_to_tell": 10}, "mean_difference": 0.0125, "mean_absolute_difference_as_percent_of_the_mean_size": 10.4, "mean_absolute_difference_in_changes_between_members_as_percent_of_their_mean_size": 16.3}}}]}